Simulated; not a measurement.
{"formula": "Cu2ZnGeTe3S", "space_group": "Cm", "property": "orbital make-up of the electronic states", "method": {"name": "r²SCAN+rVV10, with Löwdin's projections of the states", "program": "our DFT code", "known_error": "In our tests on 61 crystals, our DFT code and VASP agreed within 0.05 eV on a centre and 1 point on a share nine times in ten, but another choice of orbitals often changes a share by 10 to 60% of itself, and typically moves a centre by 0.1 eV, or by 0.3 for an early metal's d and 0.7 for a metal's p."}, "notes": ["Our DFT code projects the states on free atoms' orbitals, made orthogonal by Löwdin's method, and our own script averages over energy, so counts and shares are approximate.", "A shell's centre is the mean energy of the middle 80% of its filled states, over all its element's atoms, and its marks are the means around their 10% and 90% points. Its count includes its share of the bonds, so a formally empty shell has one too.", "In our tests against measurement (in arXiv:1505.05245 and arXiv:2007.11150), r²SCAN put the d states of Zn and Cd 1.6 to 3.2 eV too high.", "Energies are from the Fermi level, and states are counted down to −12 eV, or −17 for Zn 3d, Ge 4s, Ge 4p, Te 5s, Te 5p and S 3p. A shell may have gaps between its marks, so its centre is a mean and needn't be a level. Weight in a distant band can pull a mark far out, and the centre too.", "Densities of states are of both spins, and are converged to about 5%, except beside narrow peaks and in dips. Those at the Fermi level are averaged over about 0.1 eV, so beside a steep edge they take in its tail.", "The rest of the states lies in shells that aren't named, such as most elements' outer s, or in no orbital, as between the atoms. Most metals' empty p shells aren't projected on, so their neighbours' counts and shares take in part of that weight.", "These states are calculated without spin–orbit coupling, which would split Te 5p.", "The remaining notes are on the crystal's structure and ground state.", "r²SCAN+rVV10 puts Cu's and Ag's filled d levels too high, so such a compound's gap is typically 0.6 to 1.1 eV too narrow, and can close."], "structure": {"cell": {"a": 8.185, "b": 8.263, "c": 7.051, "beta": 124.96}, "sites": [["Cu", "4b", 0, 0.2235, 0], ["Zn", "2a", 0.4655, 0, 0.4591], ["Ge", "2a", 0.0059, 0, 0.4673], ["Te", "2a", 0.613, 0, 0.2034], ["Te", "4b", 0.1221, 0.2503, 0.7407], ["S", "2a", 0.112, 0, 0.2246]], "relaxed_in": "r²SCAN+rVV10", "starting_structure": "a calculated one from the Open Quantum Materials Database"}, "values": {"filled_shells": {"Cu 3d": {"electrons_per_atom": 9.8, "centre_eV": -2.54, "lower_mark_eV": -3.9, "upper_mark_eV": -1.3}, "Zn 3d": {"electrons_per_atom": 10.0, "centre_eV": -7.7, "lower_mark_eV": -7.8, "upper_mark_eV": -7.5}, "Ge 4s": {"electrons_per_atom": 1.4, "centre_eV": -9.94, "lower_mark_eV": -14.1, "upper_mark_eV": -5.2}, "Ge 4p": {"electrons_per_atom": 2.4, "centre_eV": null, "lower_mark_eV": null, "upper_mark_eV": -2.1}, "Te 5s": {"electrons_per_atom": 1.8, "centre_eV": -11.94, "lower_mark_eV": -12.9, "upper_mark_eV": -7.1}, "Te 5p": {"electrons_per_atom": 4.6, "centre_eV": -3.45, "lower_mark_eV": -6.2, "upper_mark_eV": -0.9}, "S 3p": {"electrons_per_atom": 4.8, "centre_eV": -4.64, "lower_mark_eV": -7.1, "upper_mark_eV": -1.6}}, "states_at_the_fermi_level_per_eV_per_atom": 0.013, "mean_states_per_eV_per_atom_in_ranges_from_the_fermi_level": {"−1.5 to 0 eV": 0.47, "−0.3 to 0 eV": 0.069, "0 to 0.3 eV": 0.014, "0 to 1.5 eV": 0.17}, "shares_at_the_fermi_level_percent": {"Te 5p": 53, "Cu 3d": 24, "S 3p": 8, "Ge 4s": 6, "Te 5s": 1, "Ge 4p": 1, "the rest": 7}, "states_at_the_fermi_level_per_eV_per_atom_of_its_element": {"Cu 3d": 0.013, "Zn 3d": 0.001, "Ge 4s": 0.006, "Ge 4p": 0.001, "Te 5s": 0.0, "Te 5p": 0.019, "S 3p": 0.009}}, "ground_state": {"method": "r²SCAN+rVV10", "program": "our DFT code", "energy_above_hull_meV_per_atom": 61, "magnetic_order": "none"}, "notes_on_the_results": {"notes": ["Part of Ge 4p lies far down, among the s bands, which pull its lower mark down to −12.6 eV, and can pull its centre too, which comes out at −5.62 eV, so neither is given as a value.", "Within 1.5 eV of the Fermi level the density of states, per eV and atom and averaged over about 0.1 eV, is highest (0.90) at the lower end of that range. Within 1.5 eV of the Fermi level it is lowest (0.008) at +0.05 eV."]}, "run_times": {"this_property": ["Our DFT code, r²SCAN+rVV10 single point with density of states (8 atoms, 294 k-points, 2,028-point k-mesh for the density of states): 65 s on 16 vCPUs (AMD EPYC)."]}}